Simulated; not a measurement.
{"formula": "LaCo2AsN", "space_group": "Cmcm", "property": "shifts of the vibrations at Γ with pressure", "method": {"name": "harmonic modes at Γ, from force constants by displacements in r²SCAN, in cells with 2% less and more volume, with the shape and atoms relaxed, in the same magnetic order", "program": "The DFT code, with our own scripts for the modes and their slopes", "known_error": "In our only test on a metal, Sb, the slope was nearly twice the measured one, while in 14 insulators without moments, half of 62 measured slopes, all under 10 cm⁻¹ per GPa, were met within 0.4."}, "notes": ["A Grüneisen parameter is −d ln ν/d ln V, and a slope is that times the frequency over the bulk modulus, both at zero pressure and 0 K.", "In our tests, two codes' Grüneisen parameters differed by up to 0.15 for lines above 170 cm⁻¹, and mostly by up to 0.4 for those from 90 to 150, and none under 90 was compared. For a line near 90 cm⁻¹ that pressure softens fast, they were −5.9 and −4.4.", "In our tests on 20 non-magnetic metals in r²SCAN, 1.5 times the k-points along each axis changed the highest line's Grüneisen parameter by 3% or less in 18, and by 10 and 14% in the other two.", "The k-points can move a metal's low modes far: in our tests a denser mesh raised one by half in one metal, and made a large imaginary one real in another.", "Wavevectors q are in the reciprocal axes of the conventional cell.", "The remaining notes are on the crystal's structure and ground state.", "r²SCAN can give a metal moments that are too large, or that the real one lacks, and can choose the wrong order.", "r²SCAN puts the magnetic metals Cr, Fe and Co too low in energy beside many of their compounds, so this crystal's energy above the hull may be too high."], "caution": "Some of these results are doubtful; see the notes after them.", "values": {"bulk_modulus_GPa": 138, "percent_change_of_axes_for_1_percent_of_volume": {"a": 0.26, "b": 0.32, "c": 0.41}}, "structure": {"cell": {"a": 3.768, "b": 11.085, "c": 7}, "sites": [["La", "4c", 0, 0.4581, 0.25], ["Co", "8f", 0, 0.1671, 0.0521], ["As", "4c", 0, 0.7306, 0.25], ["N", "4a", 0, 0, 0]], "relaxed_in": "r²SCAN", "starting_structure": "a calculated one from the Materials Project"}, "ground_state": {"method": "r²SCAN", "program": "dft", "energy_above_hull_meV_per_atom": 19, "magnetic_order": "antiferromagnetic"}, "notes_on_the_results": {"notes": ["In frozen waves, with the same functional and other k-points, the mode nearest to the one at 474 cm⁻¹ lies at 494, so that frequency is doubtful.", "The lines at 88, 117, 154 and 165 cm⁻¹ move too unevenly on the two sides to have a single slope. Squeezing and stretching give Grüneisen parameters of 5.54 and 10.97 at 88 cm⁻¹; −6.40 and −0.06 at 117 cm⁻¹; −0.72 and 1.06 at 154 cm⁻¹; −0.94 and 0.85 at 165 cm⁻¹. Any other figure for such a line is the mean of the two sides', and counts as no value.", "If it's really a metal, free electrons largely hide the infrared lines.", "In at least one of the cells the forces are far from proportional to the displacements, so these figures are rough.", "Its harmonic spectrum, by frozen waves, has a mode of 1035i cm⁻¹ at q = (1/2, 0, 0). Harmonic force constants are symmetric, but those from this crystal's frozen waves depart from that by up to 8.8 eV/Å², where under 0.01 is usual. So the waves' forces are unsound, perhaps because the electrons didn't keep one state as the atoms moved, and they don't show whether the crystal would distort. The same may have spoilt the numbers here. r²SCAN can invent an imaginary mode in a magnetic metal: in our test it gave a stable ferromagnet (hcp Co) a large one, in two programs."]}, "run_times": {"this_property": ["r²SCAN relaxation in a fixed cell, 8 runs (10 atoms, 600 k-points, spin-polarised): from 36 s (2 steps) to 73 s (4 steps) on 16 vCPUs, summing to 7.8 min.", "r²SCAN finite-difference Γ-point phonons with their ground state, 3 runs (10 atoms, 600 k-points, spin-polarised): 33 min to 3.4 h each on 16 vCPUs, summing to 4.8 h.", "Together these used 78 vCPU-hours."]}}